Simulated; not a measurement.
{"material": "Al₀.₆₈₇₅Ga₀.₃₁₂₅N/Al₀.₁₂₅Ga₀.₈₇₅N on AlN(0001)", "family": "junctions of wurtzite nitrides and oxides", "design": {"substrate": "AlN", "face": "0001", "first": "Al0.6875Ga0.3125N", "second": "Al0.125Ga0.875N"}, "junction": "Al₀.₆₈₇₅Ga₀.₃₁₂₅N/Al₀.₁₂₅Ga₀.₈₇₅N on AlN(0001)", "substrate": "AlN", "face": "0001", "method": "VASP. Each layer is strained to the substrate's lattice and relaxed in r²SCAN+rVV10. Its band edges are HSE06's, plus the shift that spin–orbit coupling gives the valence edge in r²SCAN. A superlattice of the two, relaxed in r²SCAN, lines them up. An alloy's conduction edge is the centre of its lowest unfolded valley.", "check_against_measurements": {"summary": "Against ten measured wurtzite junctions, all with GaN or ZnO as one side, changes in the barrier for holes were worse than predicting none. That comes from ScAlN on GaN, which missed a second-hand value (Jin et al., 2020, as quoted by Lonergan et al., 2026) by 0.79 eV. Our DFT code gives the same barrier within 0.01, and the cause is unchecked. Scandium was left out of these rules after that was seen. The other nine missed by 0.07 on average, where their measured barriers average only 0.11 and none is over 0.25, so they miss the bar too. Of four barriers for electrons, two came out at about half the measured value, and one at over twice it. Larger barriers are unchecked, and the gaps weren't scored.", "properties": {"barrier for electrons": {"bar": "missed, with only four measured junctions against the six needed, which were 0.18 eV off on barriers that average 0.33", "least_change_taken_as_resolved": "0.35 eV"}, "barrier for holes": {"bar": "missed, with an error in a change of 0.25 eV, or 0.09 without one junction with scandium, where predicting no change has 0.17 and the bar is half of that", "least_change_taken_as_resolved": "0.35 eV"}}, "failed": {"barrier for holes, counting one junction with scandium, which was then left out of the family": "an error in a change of 0.25 eV, against a bar of 0.09 and 0.17 for predicting no change"}}, "limits": "The atoms are at rest and the interfaces abrupt. Each layer is taken as coherent and uniform, whether or not it could be grown so. This method's gaps are mostly too small, by up to about 0.3 eV in cubic III–V compounds, 0.5 in cubic II–VI ones and 0.9 in ZnO, so it can close a narrow gap that is really open. On this polar face the layers' polarisation gives them fields. The barriers are the steps at the interfaces, without those. An alloy's small cell can split its top valence bands without any strain, which lifts its valence edge. The small cell also mixes the valleys, so the conduction edge can lie 0.3 eV above the cell's lowest level, and is then uncertain by about 0.1. The line-up is the mean over two cuts of the alloy's cell, of which the first is shown.", "definition": "A barrier is the step in energy that a carrier meets in passing from the first layer into the second, as the mean of the superlattice's two interfaces. For electrons it is the second layer's conduction edge less the first's, and for holes the first layer's valence edge less the second's.", "barriers_eV": {"HSE06": {"electrons": -0.719, "holes": -0.496}, "HSE06 with spin–orbit coupling": {"electrons": -0.719, "holes": -0.494}}, "alignment_as_calculated": "of type I, with both carriers in the second layer", "fields_along_0001_in_the_superlattices_layers_MV_per_cm": [2.7, -3.0], "first_layer": {"material": "Al0.6875Ga0.3125N", "cell": "one special quasirandom structure of 32 atoms", "unstrained_a_by_Vegards_law_A": 3.127, "mean_strain_in_plane_percent": -0.8, "strain_along_growth_axis_percent": 0.57, "mean_tensile_stress_in_plane_GPa": -3.7, "mean_bond_lengths_A": {"Al–N": 1.884, "Ga–N": 1.934}, "band_gap_eV": {"HSE06": 4.799, "HSE06 with spin–orbit coupling": 4.797}, "HSE06_valleys_above_conduction_edge_eV": {"Γ": [0.0], "U": [1.1, 1.11, 1.1], "K": [1.39], "M": [1.96, 2.02, 1.96]}, "r2SCAN_splitting_of_top_two_valence_bands_by_strain_and_the_cells_low_symmetry_eV": 0.019, "structure_before_relaxing": {"cell_A": [[6.204, 0.0, 0.0], [-3.102, 5.373, 0.0], [0.0, 0.0, 10.121]], "symbols": ["Al", "N", "Al", "N", "Al", "N", "Ga", "N", "Al", "N", "Al", "N", "Al", "N", "Ga", "N", "Al", "N", "Ga", "N", "Al", "N", "Ga", "N", "Ga", "N", "Al", "N", "Al", "N", "Al", "N"], "positions_A": [[-0.0, 1.791, 1.265], [-0.0, 1.791, 3.163], [1.551, 0.895, 3.795], [1.551, 0.895, 0.633], [-0.0, 1.791, 6.325], [-0.0, 1.791, 8.223], [1.551, 0.895, 8.856], [1.551, 0.895, 5.693], [-1.551, 4.477, 1.265], [-1.551, 4.477, 3.163], [-0.0, 3.582, 3.795], [-0.0, 3.582, 0.633], [-1.551, 4.477, 6.325], [-1.551, 4.477, 8.223], [-0.0, 3.582, 8.856], [-0.0, 3.582, 5.693], [3.102, 1.791, 1.265], [3.102, 1.791, 3.163], [4.653, 0.895, 3.795], [4.653, 0.895, 0.633], [3.102, 1.791, 6.325], [3.102, 1.791, 8.223], [4.653, 0.895, 8.856], [4.653, 0.895, 5.693], [1.551, 4.477, 1.265], [1.551, 4.477, 3.163], [3.102, 3.582, 3.795], [3.102, 3.582, 0.633], [1.551, 4.477, 6.325], [1.551, 4.477, 8.223], [3.102, 3.582, 8.856], [3.102, 3.582, 5.693]]}, "structure_after_relaxing": {"cell_A": [[6.204, 0.0, 0.0], [-3.102, 5.373, 0.0], [0.0, 0.0, 10.129]], "symbols": ["Al", "N", "Al", "N", "Al", "N", "Ga", "N", "Al", "N", "Al", "N", "Al", "N", "Ga", "N", "Al", "N", "Ga", "N", "Al", "N", "Ga", "N", "Ga", "N", "Al", "N", "Al", "N", "Al", "N"], "positions_A": [[0.004, 1.792, 1.281], [0.033, 1.812, 3.172], [1.553, 0.895, 3.788], [1.551, 0.893, 0.696], [0.008, 1.793, 6.298], [0.006, 1.79, 8.177], [1.551, 0.892, 8.864], [1.554, 0.895, 5.687], [-1.556, 4.474, 1.279], [-1.554, 4.476, 3.183], [-0.007, 3.581, 3.801], [-0.036, 3.563, 0.673], [-1.554, 4.478, 6.296], [-1.586, 4.461, 8.188], [-0.005, 3.582, 8.852], [-0.002, 3.583, 5.697], [3.099, 1.799, 1.268], [3.068, 1.815, 3.16], [4.65, 0.903, 3.81], [4.655, 0.934, 0.679], [3.094, 1.796, 6.312], [3.096, 1.83, 8.2], [4.653, 0.898, 8.85], [4.65, 0.896, 5.758], [1.558, 4.471, 1.275], [1.553, 4.438, 3.221], [3.108, 3.579, 3.804], [3.141, 3.563, 0.614], [1.553, 4.468, 6.309], [1.584, 4.455, 8.205], [3.106, 3.581, 8.846], [3.104, 3.58, 5.693]]}}, "second_layer": {"material": "Al0.125Ga0.875N", "cell": "one special quasirandom structure of 32 atoms", "unstrained_a_by_Vegards_law_A": 3.172, "mean_strain_in_plane_percent": -2.21, "strain_along_growth_axis_percent": 1.15, "mean_tensile_stress_in_plane_GPa": -10.7, "mean_bond_lengths_A": {"Al–N": 1.874, "Ga–N": 1.925}, "band_gap_eV": {"HSE06": 3.584, "HSE06 with spin–orbit coupling": 3.584}, "HSE06_valleys_above_conduction_edge_eV": {"Γ": [0.0], "U": [1.81, 1.82, 1.81], "K": [2.38], "M": [3.08, 3.09, 3.08]}, "r2SCAN_splitting_of_top_two_valence_bands_by_strain_and_the_cells_low_symmetry_eV": 0.007, "structure_before_relaxing": {"cell_A": [[6.204, 0.0, 0.0], [-3.102, 5.373, 0.0], [0.0, 0.0, 10.449]], "symbols": ["Al", "N", "Ga", "N", "Ga", "N", "Ga", "N", "Ga", "N", "Al", "N", "Ga", "N", "Ga", "N", "Ga", "N", "Ga", "N", "Ga", "N", "Ga", "N", "Ga", "N", "Ga", "N", "Ga", "N", "Ga", "N"], "positions_A": [[-0.0, 1.791, 1.306], [-0.0, 1.791, 3.265], [1.551, 0.895, 3.918], [1.551, 0.895, 0.653], [-0.0, 1.791, 6.531], [-0.0, 1.791, 8.49], [1.551, 0.895, 9.143], [1.551, 0.895, 5.878], [-1.551, 4.477, 1.306], [-1.551, 4.477, 3.265], [-0.0, 3.582, 3.918], [-0.0, 3.582, 0.653], [-1.551, 4.477, 6.531], [-1.551, 4.477, 8.49], [-0.0, 3.582, 9.143], [-0.0, 3.582, 5.878], [3.102, 1.791, 1.306], [3.102, 1.791, 3.265], [4.653, 0.895, 3.918], [4.653, 0.895, 0.653], [3.102, 1.791, 6.531], [3.102, 1.791, 8.49], [4.653, 0.895, 9.143], [4.653, 0.895, 5.878], [1.551, 4.477, 1.306], [1.551, 4.477, 3.265], [3.102, 3.582, 3.918], [3.102, 3.582, 0.653], [1.551, 4.477, 6.531], [1.551, 4.477, 8.49], [3.102, 3.582, 9.143], [3.102, 3.582, 5.878]]}, "structure_after_relaxing": {"cell_A": [[6.204, 0.0, 0.0], [-3.102, 5.373, 0.0], [0.0, 0.0, 10.429]], "symbols": ["Al", "N", "Ga", "N", "Ga", "N", "Ga", "N", "Ga", "N", "Al", "N", "Ga", "N", "Ga", "N", "Ga", "N", "Ga", "N", "Ga", "N", "Ga", "N", "Ga", "N", "Ga", "N", "Ga", "N", "Ga", "N"], "positions_A": [[-0.0, 1.793, 1.318], [-0.0, 1.831, 3.21], [1.543, 0.899, 3.911], [1.514, 0.913, 0.668], [0.0, 1.799, 6.52], [-0.0, 1.794, 8.457], [1.546, 0.895, 9.147], [1.549, 0.897, 5.851], [-1.548, 4.477, 1.325], [-1.518, 4.459, 3.269], [-0.0, 3.574, 3.9], [0.0, 3.542, 0.662], [-1.541, 4.474, 6.517], [-1.545, 4.478, 8.462], [-0.0, 3.579, 9.149], [0.0, 3.578, 5.79], [3.102, 1.79, 1.312], [3.102, 1.792, 3.247], [4.66, 0.899, 3.911], [4.69, 0.913, 0.668], [3.102, 1.788, 6.53], [3.102, 1.787, 8.473], [4.658, 0.895, 9.147], [4.655, 0.897, 5.851], [1.548, 4.477, 1.325], [1.518, 4.459, 3.269], [3.102, 3.584, 3.923], [3.102, 3.585, 0.644], [1.541, 4.474, 6.517], [1.545, 4.478, 8.462], [3.102, 3.584, 9.133], [3.102, 3.581, 5.861]]}}, "superlattice_before_relaxing": {"cell_A": [[6.204, 0.0, 0.0], [-3.102, 5.373, 0.0], [0.0, 0.0, 30.837]], "symbols": ["Al", "N", "Al", "N", "Al", "N", "Ga", "N", "Al", "N", "Al", "N", "Al", "N", "Ga", "N", "Al", "N", "Ga", "N", "Al", "N", "Ga", "N", "Ga", "N", "Al", "N", "Al", "N", "Al", "N", "Al", "N", "Al", "N", "Al", "N", "Al", "N", "Al", "N", "Ga", "N", "Ga", "N", "Al", "N", "Al", "N", "Ga", "N", "Ga", "N", "Ga", "N", "Ga", "N", "Al", "N", "Ga", "N", "Ga", "N", "Ga", "N", "Ga", "N", "Ga", "N", "Ga", "N", "Ga", "N", "Ga", "N", "Ga", "N", "Ga", "N", "Al", "N", "Ga", "N", "Ga", "N", "Al", "N", "Ga", "N", "Ga", "N", "Ga", "N", "Ga", "N"], "positions_A": [[0.004, 1.792, 1.281], [0.033, 1.812, 3.172], [1.553, 0.895, 3.788], [1.551, 0.893, 0.696], [0.008, 1.793, 6.298], [0.006, 1.79, 8.177], [1.551, 0.892, 8.864], [1.554, 0.895, 5.687], [-1.556, 4.474, 1.279], [-1.554, 4.476, 3.183], [-0.007, 3.581, 3.801], [-0.036, 3.563, 0.673], [-1.554, 4.478, 6.296], [-1.586, 4.461, 8.188], [-0.005, 3.582, 8.852], [-0.002, 3.583, 5.697], [3.099, 1.799, 1.268], [3.068, 1.815, 3.16], [4.65, 0.903, 3.81], [4.655, 0.934, 0.679], [3.094, 1.796, 6.312], [3.096, 1.83, 8.2], [4.653, 0.898, 8.85], [4.65, 0.896, 5.758], [1.558, 4.471, 1.275], [1.553, 4.438, 3.221], [3.108, 3.579, 3.804], [3.141, 3.563, 0.614], [1.553, 4.468, 6.309], [1.584, 4.455, 8.205], [3.106, 3.581, 8.846], [3.104, 3.58, 5.693], [0.004, 1.792, 11.411], [0.033, 1.812, 13.301], [1.553, 0.895, 13.918], [1.551, 0.893, 10.826], [-1.556, 4.474, 11.408], [-1.554, 4.476, 13.312], [-0.007, 3.581, 13.93], [-0.036, 3.563, 10.803], [3.099, 1.799, 11.397], [3.068, 1.815, 13.289], [4.65, 0.903, 13.939], [4.655, 0.934, 10.808], [1.558, 4.471, 11.405], [1.553, 4.438, 13.35], [3.108, 3.579, 13.933], [3.141, 3.563, 10.744], [-0.0, 1.793, 16.511], [0.0, 1.831, 18.404], [1.543, 0.899, 19.105], [1.514, 0.913, 15.861], [0.0, 1.799, 21.714], [-0.0, 1.794, 23.651], [1.546, 0.895, 24.341], [1.549, 0.897, 21.044], [-1.548, 4.477, 16.518], [-1.518, 4.459, 18.463], [-0.0, 3.574, 19.094], [0.0, 3.542, 15.856], [-1.541, 4.474, 21.711], [-1.545, 4.478, 23.656], [-0.0, 3.579, 24.343], [0.0, 3.578, 20.983], [3.102, 1.79, 16.506], [3.102, 1.792, 18.441], [4.66, 0.899, 19.105], [4.69, 0.913, 15.861], [3.102, 1.788, 21.724], [3.102, 1.787, 23.667], [4.658, 0.895, 24.341], [4.655, 0.897, 21.044], [1.548, 4.477, 16.518], [1.518, 4.459, 18.463], [3.102, 3.584, 19.117], [3.102, 3.585, 15.838], [1.541, 4.474, 21.711], [1.545, 4.478, 23.656], [3.102, 3.584, 24.327], [3.102, 3.581, 21.055], [-0.0, 1.793, 26.94], [0.0, 1.831, 28.832], [1.543, 0.899, 29.533], [1.514, 0.913, 26.29], [-1.548, 4.477, 26.947], [-1.518, 4.459, 28.892], [-0.0, 3.574, 29.523], [0.0, 3.542, 26.285], [3.102, 1.79, 26.935], [3.102, 1.792, 28.869], [4.66, 0.899, 29.533], [4.69, 0.913, 26.29], [1.548, 4.477, 26.947], [1.518, 4.459, 28.892], [3.102, 3.584, 29.545], [3.102, 3.585, 26.266]]}, "superlattice_after_relaxing": {"cell_A": [[6.204, 0.0, 0.0], [-3.102, 5.373, 0.0], [0.0, 0.0, 30.837]], "symbols": ["Al", "N", "Al", "N", "Al", "N", "Ga", "N", "Al", "N", "Al", "N", "Al", "N", "Ga", "N", "Al", "N", "Ga", "N", "Al", "N", "Ga", "N", "Ga", "N", "Al", "N", "Al", "N", "Al", "N", "Al", "N", "Al", "N", "Al", "N", "Al", "N", "Al", "N", "Ga", "N", "Ga", "N", "Al", "N", "Al", "N", "Ga", "N", "Ga", "N", "Ga", "N", "Ga", "N", "Al", "N", "Ga", "N", "Ga", "N", "Ga", "N", "Ga", "N", "Ga", "N", "Ga", "N", "Ga", "N", "Ga", "N", "Ga", "N", "Ga", "N", "Al", "N", "Ga", "N", "Ga", "N", "Al", "N", "Ga", "N", "Ga", "N", "Ga", "N", "Ga", "N"], "positions_A": [[0.003, 1.798, 1.264], [0.035, 1.815, 3.155], [1.552, 0.894, 3.784], [1.548, 0.894, 0.675], [0.007, 1.793, 6.3], [0.005, 1.79, 8.175], [1.552, 0.892, 8.867], [1.552, 0.895, 5.68], [-1.545, 4.474, 1.266], [-1.547, 4.476, 3.169], [-0.007, 3.58, 3.802], [-0.039, 3.558, 0.595], [-1.554, 4.478, 6.296], [-1.586, 4.461, 8.184], [-0.005, 3.583, 8.856], [-0.002, 3.582, 5.693], [3.097, 1.791, 1.27], [3.068, 1.811, 3.155], [4.652, 0.902, 3.804], [4.654, 0.936, 0.664], [3.094, 1.797, 6.308], [3.096, 1.83, 8.194], [4.652, 0.898, 8.855], [4.651, 0.896, 5.75], [1.542, 4.47, 1.266], [1.548, 4.437, 3.209], [3.109, 3.579, 3.792], [3.137, 3.562, 0.661], [1.554, 4.468, 6.309], [1.585, 4.455, 8.201], [3.106, 3.581, 8.848], [3.104, 3.58, 5.681], [0.004, 1.792, 11.412], [0.034, 1.812, 13.295], [1.548, 0.896, 13.928], [1.552, 0.893, 10.825], [-1.556, 4.475, 11.415], [-1.552, 4.477, 13.316], [-0.007, 3.576, 13.937], [-0.036, 3.564, 10.803], [3.099, 1.798, 11.407], [3.068, 1.813, 13.299], [4.656, 0.904, 13.953], [4.653, 0.935, 10.808], [1.558, 4.471, 11.414], [1.552, 4.439, 13.356], [3.109, 3.58, 13.937], [3.141, 3.562, 10.745], [0.008, 1.798, 16.502], [0.005, 1.833, 18.402], [1.543, 0.899, 19.101], [1.514, 0.913, 15.826], [-0.001, 1.799, 21.712], [-0.001, 1.794, 23.659], [1.547, 0.896, 24.342], [1.549, 0.896, 21.049], [-1.547, 4.478, 16.504], [-1.516, 4.459, 18.459], [0.0, 3.575, 19.091], [-0.004, 3.541, 15.826], [-1.541, 4.474, 21.712], [-1.546, 4.477, 23.665], [0.001, 3.579, 24.347], [-0.0, 3.579, 20.987], [3.093, 1.793, 16.506], [3.099, 1.793, 18.445], [4.662, 0.9, 19.092], [4.687, 0.915, 15.896], [3.103, 1.788, 21.721], [3.103, 1.788, 23.674], [4.658, 0.895, 24.345], [4.655, 0.897, 21.044], [1.546, 4.467, 16.51], [1.518, 4.456, 18.463], [3.103, 3.585, 19.111], [3.104, 3.583, 15.818], [1.542, 4.475, 21.709], [1.546, 4.478, 23.663], [3.101, 3.585, 24.333], [3.103, 3.582, 21.058], [0.001, 1.794, 26.945], [0.002, 1.831, 28.845], [1.543, 0.899, 29.549], [1.514, 0.914, 26.299], [-1.547, 4.478, 26.953], [-1.516, 4.461, 28.903], [-0.004, 3.573, 29.535], [0.001, 3.543, 26.298], [3.101, 1.789, 26.939], [3.101, 1.79, 28.881], [4.661, 0.903, 29.546], [4.69, 0.913, 26.303], [1.547, 4.477, 26.961], [1.517, 4.459, 28.917], [3.107, 3.582, 29.552], [3.101, 3.586, 26.281]]}, "run_times": ["r²SCAN+rVV10 relaxation of a strained layer in VASP, 2 runs (32 atoms): 1,155 to 1,243 s each on 16 vCPUs (AMD EPYC).", "r²SCAN and HSE06 levels of a strained layer in VASP, 2 runs (32 atoms): 995 to 3,158 s each on 16 vCPUs (AMD EPYC).", "r²SCAN levels of a strained layer, without and with spin–orbit coupling, in VASP, 2 runs (32 atoms): 772 to 1,049 s each on 16 vCPUs (AMD EPYC).", "r²SCAN relaxation of the superlattice in VASP, 2 runs (96 atoms): 1,128 to 1,422 s each on 60 vCPUs (AMD EPYC)."]}